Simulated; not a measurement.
{"formula": "Ba2Cu3F12", "space_group": "P-1", "property": "relaxed structure and formation energy", "method": {"name": "r²SCAN", "program": "dft", "known_error": "On oxides and halides in our tests, it missed measured formation enthalpies by 0.07 eV per atom and volumes by 1% on average. Its competing phases and elements may have used any of our builds. Put on one zero, their energies agreed within 0.13 meV per atom in nine of ten, but about one magnetic run in fifty ended in another state."}, "notes": ["A learned potential took the relaxation's first steps, and DFT finished it. No distortion of lower symmetry was looked for, except any that an order of spins or orbitals brings, so the crystal may be unstable against one.", "The hull is built from a list of measured and predicted phases of these elements, in the same method. Most of those were relaxed by a learned potential and then loosely by DFT, which in a few left the potential's cell as it was.", "In our tests the cohesive energies of 22 transition metals missed by 0.4 eV per atom on average, and a compound carries its elements' errors in proportion.", "A label such as Cu1 counts that element's sites, in the structure's order.", "The formation energy is relative to bcc Ba, fcc Cu and F₂ molecules.", "Our list of phases has no other structure of this formula, so none was compared.", "Its gap is called direct or indirect in the zone of the magnetic cell, which is twice as large as the crystal's primitive cell and folds its bands.", "r²SCAN can choose the wrong magnetic order, or give one to a crystal that really has none."], "caution": "Some of these results are doubtful; see the notes after them.", "structure": {"cell": {"a": 5.268, "b": 6.831, "c": 7.389, "alpha": 64.28, "beta": 71.01, "gamma": 73.35}, "sites": [["Ba", "2i", 0.2093, 0.2943, 0.2581], ["Cu", "1a", 0, 0, 0], ["Cu", "2i", 0.44, 0.7227, 0.337], ["F", "2i", 0.0503, 0.7179, 1.0001], ["F", "2i", 0.1066, 0.8861, 0.2586], ["F", "2i", 0.254, 0.4637, 0.5418], ["F", "2i", 0.3771, 0.0311, 0.8401], ["F", "2i", 0.3206, 0.8453, 0.5389], ["F", "2i", 0.4686, 0.4074, 0.8554]], "relaxed_in": "r²SCAN", "before_relaxation": {"source": "a guess, made by putting other elements into another crystal's structure, and relaxing or resizing it with learned potentials", "space_group": "P-1", "cell": {"a": 5.325, "b": 6.894, "c": 7.352, "alpha": 67.93, "beta": 69.67, "gamma": 71.25}, "sites": [["Ba", "2i", 0.2121, 0.2971, 0.2592], ["Cu", "1a", 0, 0, 0], ["Cu", "2i", 0.4564, 0.7234, 0.3434], ["F", "2i", 0.0453, 0.7308, 0.9908], ["F", "2i", 0.129, 0.8757, 0.2933], ["F", "2i", 0.2309, 0.435, 0.5763], ["F", "2i", 0.3537, 0.0006, 0.8635], ["F", "2i", 0.3564, 0.8422, 0.5443], ["F", "2i", 0.4693, 0.4117, 0.8442]]}}, "values": {"formation_energy_eV_per_atom": -2.672, "energy_above_hull_meV_per_atom": 0, "cohesive_energy_eV_per_atom": 4.22, "band_gap_eV": 0.11, "gap_is_direct": true, "least_direct_gap_eV": 0.11, "density_g_per_cm3": 5.16, "volume_Å3_per_atom": 13.13, "magnetic_order": "antiferromagnetic", "kind_of_order_is_decided_in_this_method": true, "net_moment_μB_per_formula_unit": 0.0, "dimensions_of_bonding": 3, "is_polar": false, "nearest_neighbours_Å": {"Cu–F": 1.86, "Ba–F": 2.7}, "neighbours": {"Ba": "12 F at 2.70 to 3.24 Å [BaF₁₂ anticuboctahedron; 2 more F at 3.73 to 3.74 Å]", "Cu1 and Cu2": "6 F at 1.86 to 2.02 Å [CuF₆ octahedron, angles 82 to 96°]", "F1 and F6": "1 Cu at 1.86 to 1.87 Å and 2 Ba at 2.70 to 2.75 Å", "F2": "2 Cu at 1.91 and 1.93 Å (132° apart) and 2 Ba at 2.99 and 3.24 Å", "F3": "2 Cu at 1.95 and 2.02 Å (98° apart) and 2 Ba at 2.89 Å", "F4": "2 Cu at 1.92 and 1.97 Å (134° apart) and 1 Ba at 2.79 Å", "F5": "1 Cu at 1.87 Å and 3 Ba (1 at 2.88, 1 at 2.92 and 1 at 3.02 Å)"}, "shortest_distances_of_other_pairs_Å": {"Cu–Cu": 3.0, "Ba–Cu": 3.58}, "lowest_mixture_of_other_formulas": [{"formula": "Ba3Cu2F12", "space_group": "Pnnm", "share_of_atoms": 0.667, "formation_energy_eV_per_atom": -3.083, "structure_is_by_analogy": true}, {"formula": "CuF2", "space_group": "P2_1/c", "share_of_atoms": 0.176, "formation_energy_eV_per_atom": -1.833, "structure_is_from": "the Materials Project"}, {"formula": "CuF3", "space_group": "R-3c", "share_of_atoms": 0.157, "formation_energy_eV_per_atom": -1.662, "structure_is_from": "our own calculations"}], "energy_above_that_mixture_meV_per_atom": -33}, "notes_on_the_results": {"notes": ["Through its 12 F, Ba shares faces with 1 Ba and 2 Cu, edges with 4 Ba and 3 Cu, and corners with 2 Ba and 5 Cu. Through its 6 F, Cu1 shares edges with 2 Ba, and corners with 6 Ba and 4 Cu (Cu–F–Cu 132 to 134°). Through its 6 F, Cu2 shares faces with 2 Ba, edges with 2 Ba and 1 Cu, and corners with 2 Ba and 2 Cu (Cu–F–Cu 132 to 134°).", "Without a U, the gap in r²SCAN of a compound with moments on an open d shell can be several times too narrow."]}, "run_times": {"relaxation_and_ground_state": ["The learned potential PET-MAD, first guess at the structure, which DFT may not use (17 atoms): 10 s on 4 vCPUs (Intel Xeon).", "r²SCAN single point, 41 runs: from 14 s (17 atoms, 144 k-points, light settings) to 2.2 min (34 atoms, 245 k-points, spin-polarised) on 16 vCPUs (AMD EPYC), summing to 23 min.", "r²SCAN relaxation, 8 runs (spin-polarised): from 37 s (34 atoms, 48 k-points, 6 steps) to 4.1 min (17 atoms, 490 k-points, 11 steps) on 16 vCPUs (AMD EPYC), summing to 15 min.", "r²SCAN relaxation (34 atoms, 60 k-points, spin-polarised, 9 steps): 25 min on 32 vCPUs (AMD EPYC).", "r²SCAN single point, 2 runs (34 atoms, 120 k-points, spin-polarised): 3.3 to 7.2 min each on 32 vCPUs (AMD EPYC).", "r²SCAN single point (17 atoms, 160 k-points, spin-polarised, light settings): 92 s on 16 vCPUs (AMD EPYC).", "r²SCAN single point with band energies, 2 runs (34 atoms, 120 k-points, spin-polarised): 57 s (bands at 15 k-points) and 1.7 min (bands at 189 k-points) on 16 vCPUs (AMD EPYC).", "Together these used 30 vCPU-hours."]}}